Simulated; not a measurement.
{"formula": "Sc3AuN", "space_group": "Imma", "property": "orbital make-up of the electronic states", "method": {"name": "r²SCAN, with Löwdin's projections of the states", "program": "our DFT code", "known_error": "In our tests on 61 crystals, our DFT code and VASP agreed within 0.05 eV on a centre and 1 point on a share nine times in ten, but another choice of orbitals often changes a share by 10 to 60% of itself, and typically moves a centre by 0.1 eV, or by 0.3 for an early metal's d and 0.7 for a metal's p."}, "notes": ["Our DFT code projects the states on free atoms' orbitals, made orthogonal by Löwdin's method, and our own script averages over energy, so counts and shares are approximate.", "A shell's centre is the mean energy of the middle 80% of its filled states, over all its element's atoms, and its marks are the means around their 10% and 90% points. Its count includes its share of the bonds, so a formally empty shell has one too.", "What a shell has below the lowest energy that is counted, as in the 2s bands of N, O and F, is left out, so its count can be short.", "Energies are from the Fermi level, and states are counted down to −12 eV. A shell may have gaps between its marks, so its centre is a mean and needn't be a level. Weight in a distant band can pull a mark far out, and the centre too.", "Densities of states are of both spins, and are converged to about 5%, except beside narrow peaks and in dips. Those at the Fermi level are averaged over about 0.1 eV, so beside a steep edge they take in its tail.", "The rest of the states lies in shells that aren't named, such as most elements' outer s, or in no orbital, as between the atoms. Most metals' empty p shells aren't projected on, so their neighbours' counts and shares take in part of that weight.", "The d shell of Sc is wide enough to take in part of the neighbours' states, so its weight in the filled states and at the Fermi level can be too high.", "These states are calculated without spin–orbit coupling, which would split Au 5d."], "values": {"filled_shells": {"Sc 3d": {"electrons_per_atom": 1.8, "centre_eV": -2.07, "lower_mark_eV": -5.1, "upper_mark_eV": -0.2}, "Au 5d": {"electrons_per_atom": 9.5, "centre_eV": -4.89, "lower_mark_eV": -5.3, "upper_mark_eV": -4.4}, "N 2p": {"electrons_per_atom": 4.3, "centre_eV": -3.98, "lower_mark_eV": -5.3, "upper_mark_eV": -3.1}}, "states_at_the_fermi_level_per_eV_per_atom": 0.73, "mean_states_per_eV_per_atom_in_ranges_from_the_fermi_level": {"−1.5 to 0 eV": 0.6, "−0.3 to 0 eV": 1.0, "0 to 0.3 eV": 0.46, "0 to 1.5 eV": 0.54}, "shares_at_the_fermi_level_percent": {"Sc 3d": 79, "Au 5d": 2, "N 2p": 1, "the rest": 18}, "states_at_the_fermi_level_per_eV_per_atom_of_its_element": {"Sc 3d": 0.96, "Au 5d": 0.074, "N 2p": 0.037}}, "structure": {"cell": {"a": 6.224, "b": 8.709, "c": 6.215}, "sites": [["Sc", "4e", 0, 0.25, 0.0696], ["Sc", "8g", 0.25, 0.5362, 0.25], ["Au", "4e", 0, 0.25, 0.5067], ["N", "4a", 0, 0, 0]], "relaxed_in": "r²SCAN", "starting_structure": "a calculated one from the Open Quantum Materials Database"}, "ground_state": {"method": "r²SCAN", "program": "our DFT code", "energy_above_hull_meV_per_atom": 0, "magnetic_order": "none"}, "notes_on_the_results": {"notes": ["Within 1.5 eV of the Fermi level the density of states, per eV and atom and averaged over about 0.1 eV, is highest (1.19) at +1.45 eV. Within 1.5 eV of the Fermi level it is lowest (0.17) at +0.50 eV."]}, "run_times": {"this_property": ["Our DFT code, r²SCAN single point with density of states (10 atoms, 8×8×8 k-mesh, 15×15×15 k-mesh for the density of states): 28 s on 16 vCPUs (AMD EPYC)."]}}